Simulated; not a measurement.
{"formula": "Ti4Ni2O", "space_group": "Fd-3m", "property": "vacancy", "of": {"defect": "O vacancy", "charge": 0}, "method": {"name": "r²SCAN supercell, relaxed in a fixed cell", "program": "dft", "known_error": "In 25 pure metals the vacancy's energy was 0.3 eV from the measured one on average and up to 1.1 eV off, and O's in twelve oxides 0.8 eV and up to 1.9; no alloy or metallic compound was checked, and of magnetic compounds only two oxides, whose O vacancies were 0.3 and 0.9 eV too high."}, "notes": ["Those differ slightly, which adds to the error of any difference between the runs, and can by itself fail a check.", "It is in a ferromagnetic supercell of 112 atoms that repeats every 11.3 Å.", "In the compound the chemical potential of O is at most its element's, and wherever it is lower, the vacancy costs less by as much.", "The remaining notes are on the crystal's structure and ground state.", "r²SCAN can give a metal moments that are too large, or that the real one lacks, and can choose the wrong order."], "structure": {"origin_choice": 2, "cell": {"a": 11.285}, "sites": [["Ti", "16c", 0, 0, 0], ["Ti", "48f", 0.4416, 0.125, 0.125], ["Ni", "32e", 0.207, 0.207, 0.207], ["O", "16d", 0.5, 0.5, 0.5]], "relaxed_in": "r²SCAN", "starting_structure": "a measured one from the Crystallography Open Database"}, "values": {"formation_energy_with_its_atom_put_in_its_element_eV": 6.34, "the_same_with_no_atom_moved_eV": 6.35, "element_as": "O₂ molecules", "change_of_net_moment_muB": 0.0}, "ground_state": {"method": "r²SCAN", "program": "dft", "energy_above_hull_meV_per_atom": 0, "magnetic_order": "ferromagnetic"}, "notes_on_the_results": {"notes": ["Relaxing moves the nearest atoms: 6 Ti by 0.01 Å outwards on average.", "A learned potential (PET-OMat) gave DFT its first guess. It also pushed the atoms around this vacancy to look for other minima, and the lowest that it reached in that way led DFT to a higher form. Also relaxed: the same site from a pushed guess, 0.75 eV higher (its largest move is O's 2.39 Å and its shortest new contact is O–Ti at 2.11 Å). That comparison is only on the relaxation's coarser k-points."]}, "run_times": {"this_property": ["Choice of a supercell: 2 s on 16 vCPUs (AMD EPYC).", "The learned potential PET-OMat, relaxations of a supercell with a vacancy (111 atoms, 1 defect position): 54 s on 16 vCPUs (Intel Xeon).", "r²SCAN relaxation in a fixed cell, 2 runs (3×3×3 k-mesh, spin-polarised): 3.5 min (112 atoms, 4 steps) and 4.1 min (111 atoms, 5 steps) on 16 vCPUs (AMD EPYC).", "r²SCAN relaxation in a fixed cell (111 atoms, 3×3×3 k-mesh, spin-polarised, 5 steps): 2.7 h on 16 vCPUs (AMD EPYC).", "r²SCAN single point, 4 runs (spin-polarised): from 16 s (28 atoms, 108 k-points) to 6.3 min (111 atoms, 5×5×5 k-mesh) on 16 vCPUs (AMD EPYC), summing to 9.2 min.", "Together these used 48 vCPU-hours.", "Its runs, timed or not, include those on the perfect crystal, but not any shared ones behind its element's energy."]}}